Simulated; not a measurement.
{"formula": "CaLa2Sc2In5", "space_group": "P4/mbm", "property": "electric field gradients and quadrupole couplings", "method": {"name": "r²SCAN", "program": "dft", "known_error": "In our tests on 74 crystals, none a known magnet or with a U, 83 quadrupole couplings lay typically 10% from the measured ones, but small ones can be far off, and in four salts with nearly degenerate d orbitals Fe's Mössbauer splittings were mostly 1.6 to 3 times too large."}, "notes": ["The gradients are for atoms at rest. Vzz is the tensor's principal value of largest size. A coupling is the size of eQVzz/h, for the isotope's tabulated quadrupole moment Q (Stone, IAEA, INDC(NDS)-0833, 2021). A site's number counts its element's sites in the structure's order.", "Spin–orbit coupling is left out, which can move the gradients at and beside In. In our tests it moved some heavy elements' by next to nothing, and Bi's in Bi₂Se₃ by over half.", "The gradients are those of the magnetic state, whose order, uneven filling of the orbitals or slight distortion can give a site a gradient or an asymmetry that the structure's symmetry forbids. Where it makes a site's atoms differ, the largest is given. An NQR line leaves out the hyperfine field of that order, which would split it."], "caution": "Some of these results are doubtful; see the notes after them.", "structure": {"cell": {"a": 10.697, "c": 4.734}, "sites": [["Ca", "2a", 0, 0, 0], ["La", "4g", 0.1829, 0.6829, 0], ["Sc", "4g", 0.3851, 0.8851, 0], ["In", "2c", 0, 0.5, 0.5], ["In", "8j", 0.0607, 0.2068, 0.5]], "relaxed_in": "r²SCAN", "starting_structure": "a calculated one from the Alexandria database"}, "values": {"sites": {"Ca": {"Vzz_1e21_V_per_m2": -0.76, "asymmetry": 0.0, "isotope": "43Ca", "quadrupole_coupling_size_MHz": 0.751, "highest_NQR_line_MHz": 0.161}, "La": {"Vzz_1e21_V_per_m2": 9.78, "asymmetry": 0.43, "isotope": "139La", "quadrupole_coupling_size_MHz": 48.7, "highest_NQR_line_MHz": 10.2}, "Sc": {"Vzz_1e21_V_per_m2": -2.43, "asymmetry": 0.13, "isotope": "45Sc", "quadrupole_coupling_size_MHz": 12.9, "highest_NQR_line_MHz": 2.76}, "In1": {"Vzz_1e21_V_per_m2": -17.8, "asymmetry": 0.01, "Vzz_axis": "along c", "isotope": "115In", "quadrupole_coupling_size_MHz": 333, "highest_NQR_line_MHz": 55.5}, "In2": {"Vzz_1e21_V_per_m2": -14.1, "asymmetry": 0.27, "Vzz_axis": "along c", "isotope": "115In", "quadrupole_coupling_size_MHz": 262, "highest_NQR_line_MHz": 43.5}}}, "ground_state": {"method": "r²SCAN", "program": "dft", "energy_above_hull_meV_per_atom": 102, "magnetic_order": "ferromagnetic", "kind_of_order_is_decided_in_this_method": false}, "notes_on_the_results": {"notes": ["By Löwdin's projections, In1's p orbital along the axis of Vzz holds 0.94 electrons, and the two across it 0.71 each on average; In2's p orbital along the axis of Vzz holds 0.95 electrons, and the two across it 0.70 each on average. These counts move charge from anions to cations, so they compare only between sites with like neighbours, and to about 0.03 electron. In our tests such counts followed large changes of a gradient, but not always those of about 10%.", "At Ca, La and Sc, a coarser mesh of k-points may change the gradient by up to a quarter, or by 0.04 × 10²¹ V/m² where it is small.", "The remaining notes are on the crystal's structure and ground state.", "The magnetic order is undecided, since the lowest states are too close to rank with confidence. DFT often gives a metal weak moments that the real one lacks, so this one's may not be real."]}, "run_times": {"this_property": ["r²SCAN single point with electric field gradients, 2 runs (20 atoms, spin-polarised): 2.1 min (192 k-points) and 2.3 min (350 k-points) on 16 vCPUs (Intel Xeon).", "r²SCAN single point (20 atoms, 192 k-points, spin-polarised): 2.6 min on 16 vCPUs (Intel Xeon).", "Together these used 1.9 vCPU-hours."]}}